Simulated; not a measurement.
{"formula": "Cm2MoN4", "space_group": "Fddd", "property": "electric field gradients and quadrupole couplings", "method": {"name": "r²SCAN", "program": "dft", "known_error": "In our tests on 74 crystals, none a known magnet or with a U, 83 quadrupole couplings lay typically 10% from the measured ones, but small ones can be far off, and in four salts with nearly degenerate d orbitals Fe's Mössbauer splittings were mostly 1.6 to 3 times too large."}, "notes": ["The gradients are for atoms at rest. Vzz is the tensor's principal value of largest size. A coupling is the size of eQVzz/h, for the isotope's tabulated quadrupole moment Q (Stone, IAEA, INDC(NDS)-0833, 2021).", "Spin–orbit coupling is left out, which can move the gradients at and beside Cm. In our tests it moved some heavy elements' by next to nothing, and Bi's in Bi₂Se₃ by over half.", "The gradients are those of the magnetic state, whose order, uneven filling of the orbitals or slight distortion can give a site a gradient or an asymmetry that the structure's symmetry forbids. Where it makes a site's atoms differ, the largest is given. An NQR line leaves out the hyperfine field of that order, which would split it.", "The remaining notes are on the crystal's structure and ground state.", "Nearly all the compounds of Cm from which the hull is built are copies of like elements' compounds, so a missing competing phase is likelier than usual.", "The gap in r²SCAN is typically 20 to 30% too narrow, by our tests.", "With spin–orbit coupling a gap in r²SCAN is usually too narrow, so it needn't be nearer the real one than the gap without.", "r²SCAN can choose the wrong magnetic order, or give one to a crystal that really has none."], "caution": "Some of these results are doubtful; see the notes after them.", "values": {"sites": {"Cm": {"Vzz_1e21_V_per_m2": null}, "Mo": {"Vzz_1e21_V_per_m2": -10.9, "asymmetry": 0.89, "isotope": "95Mo", "quadrupole_coupling_size_MHz": 5.78, "highest_NQR_line_MHz": 1.56}, "N": {"Vzz_1e21_V_per_m2": -1.84, "asymmetry": 0.94, "Vzz_axis": "at 28° to its shortest bond (to Mo)", "isotope": "14N", "quadrupole_coupling_size_MHz": 0.909, "highest_NQR_line_MHz": 0.894}}}, "structure": {"origin_choice": 2, "cell": {"a": 6.59, "b": 10.435, "c": 12.7}, "sites": [["Cm", "16f", 0.125, 0.4345, 0.125], ["Mo", "8a", 0.125, 0.125, 0.125], ["N", "32h", 0.0355, 0.2592, 0.4487]], "relaxed_in": "r²SCAN", "starting_structure": "a guess, made by putting other elements into another crystal's structure, with its cell estimated from like compounds, by learned potentials and a fit to DFT's volumes"}, "ground_state": {"method": "r²SCAN", "program": "dft", "energy_above_hull_meV_per_atom": 0, "magnetic_order": "antiferromagnetic"}, "notes_on_the_results": {"notes": ["In 10²¹ V/m², Vzz comes out as −63.6 (asymmetry 0.48) at Cm. That isn't given as a value, since the f shell may be partly filled, and this calculation can't be relied on for which of its orbitals are filled.", "By Löwdin's projections, N's p orbital along the axis of Vzz holds 1.37 electrons, and the two across it 1.36 each on average. These counts move charge from anions to cations, so they compare only between sites with like neighbours, and to about 0.03 electron. In our tests an imbalance of under 0.2 electron followed the gradient poorly.", "Where the asymmetry is near 1, Vzz's sign and axis say little."]}, "run_times": {"this_property": ["r²SCAN single point with electric field gradients (14 atoms, 192 k-points, spin-polarised): 31 s on 16 vCPUs (Intel Xeon).", "r²SCAN single point (14 atoms, 192 k-points, spin-polarised): 44 s on 16 vCPUs (Intel Xeon).", "Together these used 20 vCPU-minutes."]}}